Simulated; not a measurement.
{"formula": "GeO", "space_group": "Pbcm", "property": "Seebeck coefficient against doping and temperature", "of": {"carriers": "holes"}, "method": {"name": "Boltzmann equation at a constant relaxation time, on r²SCAN's bands with spin–orbit coupling and without rVV10", "program": "The DFT code and BoltzTraP2 26.3.1", "known_error": "In our only tests with gaps over 1 eV in r²SCAN, on three oxides and TiCoSb, whose gaps reach 2.2 eV, it fell short of all 14 measured coefficients, typically by a third."}, "notes": ["BoltzTraP2 interpolated the bands from 301 k-points that symmetry leaves distinct, and misses further points near the edges by about 1 meV.", "Each mass is that of one parabolic band with as many holes and the same conductivity or Seebeck coefficient.", "The values without an axis are for grains of all orientations side by side.", "While one sign of carrier conducts, the coefficient depends on how the relaxation time changes with energy, and not on its length. The second set of values has scattering in proportion to the density of states, which in doped crystals missed measurements by more, nearly always falling short, and sometimes had the wrong sign.", "Doping only moves the Fermi level in the static crystal's bands, which is crude at 10²¹ per cm³. Phonon drag and polarons are left out, and whether the crystal can be so doped or so heated isn't calculated.", "The remaining notes are on the crystal's structure and ground state.", "The gap in r²SCAN+rVV10 is typically 20 to 30% too narrow, by our tests."], "caution": "Some of these results are doubtful; see the notes after them.", "structure": {"cell": {"a": 5.424, "b": 5.008, "c": 4.371}, "sites": [["Ge", "4d", 0.2164, 0.0269, 0.25], ["O", "4d", 0.1161, 0.3957, 0.25]], "relaxed_in": "r²SCAN+rVV10", "starting_structure": "a guess, made by putting other elements into another crystal's structure, and relaxing or resizing it with learned potentials"}, "values": {"net_doping_per_cm3": [1e+18, 1e+19, 1e+20, 1e+21], "seebeck_coefficient_microvolt_per_K": {"300 K": [622, 424, 229, 66], "600 K": [697, 499, 301, 117], "900 K": [742, 544, 347, 158]}, "seebeck_coefficient_with_scattering_by_density_of_states_microvolt_per_K": {"300 K": [598, 400, 209, 52], "600 K": [671, 473, 276, 90], "900 K": [708, 509, 311, 118]}, "seebeck_coefficient_by_axis_microvolt_per_K": {"a": {"300 K": [619, 421, 225, 62], "600 K": [690, 492, 294, 108], "900 K": [730, 531, 333, 142]}, "b": {"300 K": [632, 434, 240, 73], "600 K": [711, 513, 316, 128], "900 K": [757, 558, 360, 169]}, "c": {"300 K": [624, 426, 230, 69], "600 K": [705, 507, 310, 134], "900 K": [767, 569, 372, 192]}}, "conductivity_over_relaxation_time_1e18_per_ohm_m_s": {"300 K": [0.016, 0.16, 1.6, 17], "600 K": [0.016, 0.16, 1.6, 16], "900 K": [0.016, 0.16, 1.6, 16]}, "conductivity_over_relaxation_time_by_axis_1e18_per_ohm_m_s": {"a": {"300 K": [0.03, 0.3, 3.0, 30], "600 K": [0.03, 0.3, 3.0, 29], "900 K": [0.029, 0.29, 2.9, 27]}, "b": {"300 K": [0.0089, 0.089, 0.91, 11], "600 K": [0.01, 0.1, 1.0, 12], "900 K": [0.011, 0.11, 1.1, 12]}, "c": {"300 K": [0.0077, 0.077, 0.78, 8.4], "600 K": [0.0081, 0.081, 0.82, 8.8], "900 K": [0.0087, 0.087, 0.88, 9.5]}}, "fermi_level_below_the_valence_band_top_eV": {"300 K": [-0.13, -0.07, 0.0, 0.14], "600 K": [-0.3, -0.18, -0.05, 0.13], "900 K": [-0.49, -0.31, -0.13, 0.1]}, "conductivity_mass_in_electron_masses": {"300 K": [1.8, 1.8, 1.8, 1.7], "600 K": [1.8, 1.8, 1.7, 1.7], "900 K": [1.8, 1.8, 1.8, 1.8]}, "seebeck_mass_in_electron_masses": {"300 K": [2.7, 2.7, 2.6, 2.2], "600 K": [2.4, 2.4, 2.4, 2.2], "900 K": [2.3, 2.3, 2.3, 2.2]}, "highest_power_factor_over_relaxation_time_1e10_W_per_m_K2_s": {"300 K": 9.6, "600 K": 23, "900 K": 40}, "doping_at_that_power_factor_per_cm3": {"300 K": 3e+20, "600 K": 7e+20, "900 K": 1e+21}, "seebeck_coefficient_at_that_power_factor_microvolt_per_K": {"300 K": 146, "600 K": 148, "900 K": 158}, "gap_of_these_bands_eV": 2.53}, "ground_state": {"method": "r²SCAN+rVV10", "program": "dft", "energy_above_hull_meV_per_atom": 278, "magnetic_order": "none"}, "notes_on_the_results": {"notes": ["The bands have a gap of 2.53 eV, against a gap of 2.54 eV without spin–orbit coupling.", "Within 0.3 eV of their top, the valence bands have maxima at Γ (one valley).", "The highest power factor is sought among the dopings of 10¹⁷ to 10²¹ per cm³ that give the coefficient the carriers' own sign, and leave the Fermi level within 0.5 eV of the gap. At 900 K it is still rising at one of those limits.", "The remaining notes are on the crystal's structure and ground state.", "Another structure of this formula, one built by analogy with a form of PbO, in space group Pca2_1, lies 108 meV per atom below the crystal."]}, "run_times": {"this_property": ["r²SCAN single point, 2 runs (8 atoms): 4 s (72 k-points) and 8 s (300 k-points) on 4 vCPUs (AMD EPYC).", "r²SCAN single point with band energies, 3 runs (8 atoms, 72 k-points): from 4 s (bands at 24 k-points) to 9 s (bands at 115 k-points) on 4 vCPUs (AMD EPYC), summing to 19 s.", "r²SCAN+SOC single point with band energies, 3 runs (8 atoms, 72 k-points): from 10 s (bands at 63 k-points) to 18 s (bands at 187 k-points) on 16 vCPUs (AMD EPYC), summing to 38 s.", "BoltzTraP2, band interpolation and Boltzmann transport (8 atoms, 8 bands, 301 irreducible k-points): 6 s on 4 vCPUs (AMD EPYC).", "BoltzTraP2, band interpolation and search for valleys (8 atoms, 8 bands, 301 irreducible k-points): 4 s on 4 vCPUs (AMD EPYC).", "Together these used 13 vCPU-minutes."]}}